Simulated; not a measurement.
{"film": "amorphous In–Ga–Zn oxide (In:Ga:Zn = 2:2:1)", "defect": "one added Cl", "method": "Plane-wave PAW DFT in our DFT code, at the one k-point (¼, ¼, ¼) and at the film's own fixed lattice. r²SCAN found the structures, with the middle of a smooth cutoff at 330 eV in the searches and then at 540 eV. HSE06, DD-PBE0 and HISS are single points at those structures, at 510 eV. DD-PBE0 has 1/ε∞ = 0.278 of exact exchange, by the film's calculated ε∞, and HISS is a double range-separated hybrid. An even number of electrons was relaxed without spin, and then tested for a lower magnetic state in r²SCAN, but not in the hybrids. \"HSE06, relaxed\" is no single point, but has each structure converged again in HSE06. At each charge DFT relaxed starting structures about the site. Where a first round of those gave a form of the wanted sort, with an even number of electrons, a learned potential proposed more. The lowest form of that sort was taken, which needn't be the lowest in the cell. Where hops were searched, it then settled, step by step, into any lower minimum that it reaches with its charge kept, either over less than 0.2 eV or, if that minimum is no hop away, by a way no higher than its lowest hop. The film wasn't annealed about it. Only the ion Cl⁻ was searched, between the film's atoms or in the place of an O that it pushes out. The first starts lay within about 3.5 Å of the chosen O, and were followed wherever they relaxed to. A formation energy has the Fermi level at the same method's conduction edge, counts Cl from ½Cl₂ at rest, and has Kumagai and Oba's correction for a charge's images. A site that has no such form, as one that traps nothing, has no value. Two sites that lead to one form count once. Each quantity is over the sites that have it in all the methods shown, if there are at least four, and a method that lacks over a fifth of its sites isn't shown. Any groups are by the metals about the defect's anion, or for a level or a filling about the O that was taken out.", "film's_making": "The film is modelled by 8 cubic, periodic and stoichiometric cells of 168 atoms, with no surface and no hydrogen of their own. A learned potential cooled each from a melt, at 10 K/ps from 1,900 to 700 K, at no pressure. r²SCAN relaxed the cells to zero pressure, though a cube keeps a shear stress of about 1 GPa, and aged them: it put a vacancy (neutral, and +2) or a proton at each O, or a hydride beside each metal atom, relaxed, undid that and relaxed again, and kept any form that was over 0.04 eV lower with no O–O or metal–metal bond. A wider search can still find lower ones. A sputtered or ALD film isn't made so, and its structure may differ.", "known_errors": {"levels": "At 30 sites of ten such defects in three compositions, r²SCAN's search was repeated with up to twice the starts and other random shakes. Of their 55 forms, 51 kept their energy within 0.05 eV. The other four differed by 0.3 to 0.5 eV (20 to 35% of r²SCAN's mean gap), two each way, so a search can miss a lower form. In cells four times as large, relaxed again in r²SCAN at the lower cutoff and with no new search, 55 formation energies moved by 0.13 eV, and 39 levels by 0.12 (root mean squares; both about 9% of that gap). Those of charged added O, of two holes and of two trapped electrons moved by up to 0.5. At the same structures, 16 r²SCAN levels differed in VASP by 0.04 eV, and 47 formation energies by 0.08 (root mean squares; 3 and 6% of that gap)."}, "lab_check": {"levels": "No energy or level of this defect in an amorphous film was compared with a measurement, so those and their trends with composition are unchecked. In crystals, the enthalpies of making ZnCl₂, GaCl₃ and InCl₃ from their metals' oxides and Cl₂, with O₂ given off, were compared with measured ones, at 298 K and with r²SCAN's harmonic modes. HSE06's were 0.06 eV off for each Cl (a root mean square; 25% of these small enthalpies), within our bar of 0.2 eV, r²SCAN's 28%, DD-PBE0's 24% and HISS's 9%. HSE06's changes between metals were off by 12% of the measured changes, within our bar of 50%. None has dispersion, which would lower these open crystals, so errors may cancel there. HSE06's gap of amorphous InGaZnO₄ is 21% under measured ones, and DD-PBE0's and HISS's are 8 to 9% over."}, "density_g/cm³": 5.88, "sites": "8 in 8 cells, each an O that was chosen at random, apart from its cell's others", "of_which_are_in_a_lower_form_of_their_cell,_to_which_the_defect_led,_and_needn't_be_typical": 1, "of_which_had_their_hops_searched,_and_so_could_settle_lower": 8, "mean_gap_eV": {"r²SCAN": 1.39, "HSE06": 2.51, "DD-PBE0": 3.48, "HISS": 3.44, "HSE06, relaxed": 2.57}, "the formation energy at charge −1, in eV": {"sites": 7, "mean": {"r²SCAN": -0.68, "HSE06": -0.57, "DD-PBE0": -1.04, "HISS": -1.15, "HSE06, relaxed": -0.61}, "standard_deviation": {"r²SCAN": 0.57, "HSE06": 0.55, "DD-PBE0": 0.55, "HISS": 0.56, "HSE06, relaxed": 0.56}, "least": {"r²SCAN": -1.59, "HSE06": -1.44, "DD-PBE0": -1.87, "HISS": -1.87, "HSE06, relaxed": -1.48}, "most": {"r²SCAN": 0.29, "HSE06": 0.36, "DD-PBE0": -0.12, "HISS": -0.23, "HSE06, relaxed": 0.32}}}